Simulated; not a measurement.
{"title": "B₂H₆(g) → BH₃* + BH₃(g), at two neighbouring rebonded atoms at a step's foot (bare Ge and bare Ge) on otherwise H-covered Si(001)-2×1 with rebonded SB steps", "sort": "dissociative adsorption", "process": "epitaxy on Si from the vapour, or its doping, pretreatment or contamination", "equation": "B₂H₆(g) → BH₃* + BH₃(g)", "surface": "H-covered Si(001)-2×1 with rebonded SB steps: a strip of the top layer, three dimers long, that repeats every eight surface spacings. The steps cross its dimer rows, and the lower terrace's first atoms are bonded to their edges. Each dangling bond bears H, except at the reacting site. The site is two neighbouring rebonded atoms at a step's foot (Ge and Ge), which are bare. What it costs to uncover a site isn't counted. In the equation, * marks a group on the surface.", "molecules": ["diborane"], "series": [{"series": "dissociative adsorption, as the face changes (reaction: B₂H₆(g) → BH₃* + BH₃(g); crystal: Si; cover of the other sites: H; site's atoms: Ge and Ge)", "what_changes": "the face", "here": "(001)-2×1 with rebonded SB steps, at two neighbouring rebonded atoms at a step's foot (bare Ge and bare Ge)"}, {"series": "dissociative adsorption, as the site's atoms change (reaction: B₂H₆(g) → BH₃* + BH₃(g); crystal: Si; face: (001)-2×1 with rebonded SB steps; cover of the other sites: H; site: two neighbouring rebonded atoms at a step's foot)", "what_changes": "the site's atoms", "here": "at two neighbouring rebonded atoms at a step's foot (bare Ge and bare Ge)"}, {"series": "dissociative adsorption, as the reaction changes (crystal: Si; face: (001)-2×1 with rebonded SB steps; cover of the other sites: H; at two neighbouring rebonded atoms at a step's foot (bare Ge and bare Ge))", "what_changes": "the reaction", "here": "B₂H₆(g) → BH₃* + BH₃(g)"}], "method": {"slab": "The slab has 7 atomic layers, and was built at the bulk's r²SCAN+rVV10 lattice constants. Its lowest two layers are held, as is the underside's ending of H. The top's reconstruction and cover were chosen, and weren't tested against others. For this record DFT relaxed all but the 128 held atoms of the slab's 294 (Ge₂Si₂₀₂H₉₀), in a periodic cell of 15.37 by 30.75 Å at 90° (4.73 nm²) that is 25 Å high.", "dft": "Plane-wave PAW DFT in our DFT code, with a cutoff of 510 eV (around which the plane waves fade out), the single k-point (0.25, 0.25), Gaussian smearing of 0.02 eV and a dipole correction. Each gas is one molecule in a box, at the same cutoff. Structures were converged on r²SCAN+rVV10's own forces, to 0.03 eV/Å unless a doubt says otherwise, by our optimiser, in which a learned potential only chooses the next point. Each energy is then a single point with a search for lower electronic states, magnetic ones included. The values in HSE06-D3(BJ), rev-vdW-DF2 and RPBE are such single points on r²SCAN+rVV10's structures, and not those methods' own minima or saddles. RPBE has no dispersion term, so can put a state that dispersion binds, as it does a large adsorbed molecule, far too high.", "search": "Paths were searched with the potential PET-MAD (PET-MAD-S 1.6, learned from r²SCAN without spin), with D3(BJ) added. From 2 choices of reacting atoms it relaxed 336 poses with the bonds half made, tried to climb from 58 of them to saddles, and drove the bonds from 30 other starts, and found 12 paths, repeats included. DFT puts this surface lowest with opposed spins on its two bare atoms, but the potential knows no spin and searched on the closed shell's structure, so a radical's route could have been missed. 2 of the lowest paths were then tried in DFT. A path, or another reaction altogether, may exist.", "zero_point_terms": "They are harmonic, from the vibrations of 12 atoms at and around the reacting bonds, with all the others held. Each is for r²SCAN+rVV10's own states, and needn't suit a method whose value is between others. "}, "known_errors": ["This sort of step missed our check against measurements. Against 3 measured activation energies of hydrides' and HCl's sticking on Si(001) and Ge(001), with zero-point terms added and the lowest of our mechanisms for each, r²SCAN+rVV10 was off by 0.33 eV on average (98% of their mean size), and too low in each. On the same structures the error was 0.26 eV (77%) in HSE06-D3(BJ), 0.21 eV (62%) in rev-vdW-DF2, 0.19 eV (57%) in RPBE. An apparent activation energy of sticking is only a rough measure of the saddle's energy from the gas.", "In 94 random steps of this kind, a second search with two to four times the tries found a path more than 0.1 eV lower, or one with no barrier, in 6, where barriers averaged 1.0 eV. Six slower ones hadn't ended, and neither search can find a mechanism that wasn't among its routes.", "On our structures, mostly of non-metals, VASP's single points repeated 133 of r²SCAN+rVV10's barriers to 0.008 eV on average (1% of their mean size), and 159 reaction energies to 0.012 eV (1%). A finer k-mesh moved such values by under 0.01 eV on average (under 1%), and by 0.17 eV at most.", "Energies are electronic ones, extrapolated to no smearing, with no zero-point, thermal or entropy terms and no spin–orbit coupling. They hold for this slab and coverage, and the slab's size wasn't varied for this case."], "doubts": ["Some of these results are doubtful; see the notes after them."], "reacting_bonds": {"where_the_product's_search_began": "one BH₃ stays on a surface Ge atom", "bonds_to_form": ["B295–Ge23"], "bonds_to_break": ["B295–B296", "B295–H297", "B296–H298"]}, "outcome": "No path for this step was found, so the barrier is unknown. One search ended thus: “The search hadn't ended after 249 DFT calculations.” The product is the lowest that a separate search with the potential found, relaxed by DFT.", "values": [{"quantity": "barrier", "definition": "No path was found.", "eV": null}, {"quantity": "adsorption energy", "definition": "The energy of the adsorbed complex less that of the reactants apart. It's negative where the gas binds, before it reacts. Only places near the reacting sites were searched.", "eV": {"r²SCAN+rVV10": -0.23, "HSE06-D3(BJ)": -0.31, "rev-vdW-DF2": -0.29, "RPBE": 0.11}, "agreement": "The slab's 3 methods with dispersion agree on the sign, and span 0.08 eV, or 35% of r²SCAN+rVV10's value. RPBE, without dispersion, has the opposite sign to r²SCAN+rVV10.", "zero_point_term_to_add_eV": {"r²SCAN+rVV10": 0.01}}, {"quantity": "reaction energy", "definition": "The energy of the products apart less that of the reactants apart. It's negative where the step releases energy.", "eV": {"r²SCAN+rVV10": 0.76, "HSE06-D3(BJ)": 0.75, "rev-vdW-DF2": 0.65, "RPBE": 0.87}, "agreement": "The slab's 3 methods with dispersion agree on the sign, and span 0.11 eV, or 14% of r²SCAN+rVV10's value. RPBE, without dispersion, has the same sign as r²SCAN+rVV10.", "zero_point_term_to_add_eV": {"r²SCAN+rVV10": -0.25}}], "states": {"about": "All of these are r²SCAN+rVV10's, unless a key names another method. An atom's number is its place in the cell, and a bonded neighbour is any atom within about 1.3 times the sum of the covalent radii, which at a saddle can be a mere contact. Energies count from the surface before the step, with any arriving gas far away. Stiff vibrations are the harmonic ones above 1300 cm⁻¹, of the atoms around the reacting bonds alone. Bader's charges are left out where their basins were doubtful, and on a slab with covalent bonds between like atoms, where their signs can mislead. Löwdin's are on another scale, and are too positive by the electrons that their orbitals miss, as their mean shows. Atoms' moments are Hirshfeld's. A slab's gap and edges are those of the whole thin slab at its k-points, surface states and underside included, so they aren't the material's own. Those points omit Γ, so they can overstate even the slab's gap, and serve only to compare states. Where a molecule has no bound empty level, its LUMO is a state of its box. The dipole is the whole cell's, and is positive where its positive end is on top.", "in_order": [{"state": "the surface before the step", "is": "a minimum", "bonded_neighbours_Å": {"Ge23": "Si55 2.43, Si54 2.44, Si27 2.58"}, "loewdin_charges_e": {"Ge23": -0.03, "mean of all atoms": 0.04}, "moments_muB": {"cell": 0.0, "Ge23": 0.52, "Ge24": -0.52}, "gap_eV": {"r²SCAN+rVV10": 1.04, "HSE06-D3(BJ)": 1.38}, "band_edges_from_the_vacuum_eV": {"r²SCAN+rVV10": {"highest_filled": -5.06, "lowest_empty": -4.02}, "HSE06-D3(BJ)": {"highest_filled": -5.23, "lowest_empty": -3.85}}, "dipole_e_Å": 0.46}, {"state": "the arriving gas", "is": "a molecule of B₂H₆", "lengths_Å": {"B295–B296": 1.75, "B295–H297": 1.31, "B296–H298": 1.31}, "stiff_vibrations_per_cm": [1711, 1884, 2027, 2189, 2600, 2614, 2691, 2706], "bonded_neighbours_Å": {"B295": "H299 1.19, H300 1.19, H298 1.31, H297 1.31, B296 1.75", "B296": "H302 1.19, H301 1.19, H297 1.31, H298 1.31, B295 1.75", "H297": "B296 1.31, B295 1.31", "H298": "B295 1.31, B296 1.31"}, "loewdin_charges_e": {"B295": -0.15, "B296": -0.15, "H297": 0.21, "H298": 0.21, "mean of all atoms": 0.05}, "homo_lumo_gap_eV": {"r²SCAN+rVV10": 6.54, "HSE06-D3(BJ)": 7.48}}, {"state": "the adsorbed complex", "is": "a minimum off the path, the lowest that was found with the gas whole, which may lie at another site", "energy_eV": -0.23, "lengths_Å": {"B295–B296": 1.76, "B295–H297": 1.32, "B296–H298": 1.31, "B295–Ge24": 3.47, "H300–Ge23": 3.03}, "stiff_vibrations_per_cm": [1674, 1851, 2016, 2165, 2570, 2591, 2670, 2686], "bonded_neighbours_Å": {"Ge23": "Si55 2.42, Si54 2.44, Si27 2.58", "Ge24": "Si55 2.43, Si56 2.44, Si28 2.58", "B295": "H299 1.19, H300 1.19, H297 1.32, H298 1.32, B296 1.76", "B296": "H301 1.19, H302 1.19, H298 1.31, H297 1.32, B295 1.76", "H297": "B296 1.32, B295 1.32", "H298": "B296 1.31, B295 1.32", "H300": "B295 1.19"}, "loewdin_charges_e": {"Ge23": -0.02, "Ge24": -0.03, "B295": -0.17, "B296": -0.18, "H297": 0.2, "H298": 0.22, "H300": 0.06, "mean of all atoms": 0.04}, "moments_muB": {"cell": 0.0, "Ge23": 0.46, "Ge24": -0.45}, "gap_eV": {"r²SCAN+rVV10": 0.93, "HSE06-D3(BJ)": 1.25}, "dipole_e_Å": 0.5}, {"state": "the surface after the step", "is": "a minimum", "lengths_Å": {"B295–Ge23": 2.13}, "stiff_vibrations_per_cm": [1486, 2514, 2613], "bonded_neighbours_Å": {"Ge23": "B295 2.13, Si55 2.41, Si54 2.51, Si27 2.56", "B295": "H300 1.20, H299 1.20, H298 1.44, Ge23 2.13", "H298": "B295 1.44, Ge24 1.73"}, "loewdin_charges_e": {"Ge23": 0.09, "B295": -0.36, "H298": 0.02, "mean of all atoms": 0.04}, "gap_eV": {"r²SCAN+rVV10": 1.41, "HSE06-D3(BJ)": 1.84}, "band_edges_from_the_vacuum_eV": {"r²SCAN+rVV10": {"highest_filled": -5.34, "lowest_empty": -3.93}, "HSE06-D3(BJ)": {"highest_filled": -5.57, "lowest_empty": -3.73}}, "dipole_e_Å": 0.33, "other_bonds_since_the_reactants": "Ge24–H298 formed"}, {"state": "the leaving gas", "is": "a molecule of BH₃", "stiff_vibrations_per_cm": [2560, 2690, 2691], "bonded_neighbours_Å": {"B296": "H297 1.19, H302 1.19, H301 1.19", "H297": "B296 1.19"}, "loewdin_charges_e": {"B296": 0.02, "H297": 0.06, "mean of all atoms": 0.05}, "homo_lumo_gap_eV": {"r²SCAN+rVV10": 6.27, "HSE06-D3(BJ)": 7.17}}]}, "structures": {"about": "Positions in Å of the reacting groups and the atoms that hold them, with the vacuum along +z. The slab is periodic in its plane, so two bonded atoms may be printed a cell apart. The minima and saddles are r²SCAN+rVV10's.", "the surface before the step": "Ge23 7.69 10.63 13.77; Ge24 11.53 10.63 13.77; Si27 7.75 13.20 13.58; Si54 5.73 9.86 12.54; Si55 9.61 9.80 12.53", "the surface after the step": "Ge23 7.89 10.60 13.90; Ge24 11.33 10.67 13.62; Si27 7.77 13.14 13.58; Si54 5.83 9.86 12.67; Si55 9.52 9.86 12.27; B295 9.14 9.89 15.48; H298 10.47 10.25 15.06; H299 9.23 8.69 15.46; H300 9.11 10.47 16.52"}, "notes_on_the_results": {"doubts": ["One of the potential's lowest adsorbed complexes reacted as DFT relaxed it, by this step or another, so there may be a way with no barrier, or a deeper well before the saddle."]}, "run_times": ["relaxations with the learned potential PET-MAD and D3(BJ) (294 atoms): 78 s on 8 vCPUs (AMD EPYC).", "r²SCAN+rVV10 relaxation in our DFT code, with the learned potential PET-MAD choosing the steps, 6 runs (294 to 298 atoms): 285 to 2,134 s each on 16 vCPUs (AMD EPYC, Intel Xeon).", "a run of our DFT code that needed more memory, 8 runs (294 to 298 atoms): 120 to 692 s each on 16 vCPUs (AMD EPYC, Intel Xeon).", "r²SCAN+rVV10 single point in our DFT code, with a search for lower electronic states, 13 runs (294 to 302 atoms): 267 to 868 s each on 32 vCPUs (AMD EPYC, Intel Xeon).", "search for the step's paths with the learned potential PET-MAD and D3(BJ), 2 runs (302 atoms): 9,196 to 21,301 s each on 16 vCPUs (AMD EPYC, Intel Xeon).", "r²SCAN+rVV10 relaxation of a molecule in our DFT code, with the learned potential PET-MAD choosing the steps, 2 runs (4 to 8 atoms): 18 to 24 s each on 8 vCPUs (AMD EPYC).", "r²SCAN+rVV10 single point of a molecule in our DFT code, with a search for lower electronic states, 2 runs (4 to 8 atoms): 19 to 25 s each on 8 vCPUs (AMD EPYC, Intel Xeon).", "r²SCAN+rVV10 search for saddles and their ends in our DFT code, with the learned potential PET-MAD choosing the steps, 2 runs (302 atoms): 15,811 to 54,066 s each on 32 vCPUs (AMD EPYC, Intel Xeon).", "r²SCAN+rVV10 relaxation in our DFT code, with the learned potential PET-MAD choosing the steps, 7 runs (302 atoms): 349 to 3,952 s each on 32 vCPUs (AMD EPYC, Intel Xeon).", "search for the lowest product with the learned potential PET-MAD and D3(BJ) (302 atoms): 607 s on 16 vCPUs (AMD EPYC).", "rev-vdW-DF2 single point of a molecule in our DFT code, with a search for lower electronic states, 2 runs (4 to 8 atoms): 9 to 16 s each on 8 vCPUs (AMD EPYC, Intel Xeon).", "RPBE single point of a molecule in our DFT code, with a search for lower electronic states, 2 runs (4 to 8 atoms): 6 to 8 s each on 8 vCPUs (AMD EPYC, Intel Xeon).", "HSE06-D3(BJ) single point of a molecule in our DFT code, with a search for lower electronic states, 2 runs (4 to 8 atoms): 12 to 13 s each on 8 vCPUs (AMD EPYC).", "rev-vdW-DF2 single point in our DFT code, with a search for lower electronic states, 4 runs (294 to 302 atoms): 122 to 879 s each on 32 vCPUs (AMD EPYC, AMD EPYC 9755, Intel Xeon).", "RPBE single point in our DFT code, with a search for lower electronic states, 2 runs (294 to 298 atoms): 267 to 618 s each on 16 vCPUs (AMD EPYC, Intel Xeon).", "HSE06-D3(BJ) single point in our DFT code, with a search for lower electronic states, 2 runs (294 to 298 atoms): 45 to 46 s each on one H200.", "r²SCAN+rVV10 force constants by finite differences in our DFT code, 2 runs (294 to 298 atoms): 1,510 to 5,068 s each on 16 vCPUs (AMD EPYC, Intel Xeon).", "r²SCAN+rVV10 force constants by finite differences in our DFT code, 2 runs (4 to 8 atoms): 64 to 83 s each on 8 vCPUs (AMD EPYC, Intel Xeon).", "RPBE single point in our DFT code, with a search for lower electronic states, 2 runs (302 atoms): 497 to 901 s each on 32 vCPUs (Intel Xeon).", "HSE06-D3(BJ) single point in our DFT code, with a search for lower electronic states (302 atoms): 2,671 s on 32 vCPUs (AMD EPYC 9755).", "r²SCAN+rVV10 force constants by finite differences in our DFT code, 2 runs (302 atoms): 6,994 to 16,292 s each on 32 vCPUs (Intel Xeon).", "HSE06-D3(BJ) single point in our DFT code, with a search for lower electronic states (302 atoms): 55 s on one H100."]}